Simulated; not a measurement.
{"molecule": "ZrPhCl3", "what": "The cross section and rate for the ionisation of trichloro(phenyl)zirconium by electrons, with its polarisability, in the gas", "formula": "C6H5Cl3Zr", "ligands": {"Ph": "phenyl"}, "about": "Each species is calculated as one molecule in vacuum, in its lowest form found. Molecules are chosen to fill series, and some have never been made.", "series": ["The ions of MPhCl3, in the gas", "The ions of ZrCl3X, in the gas"], "method": {"structure": "The lowest form found of the neutral, a singlet, from starts that the learned potential OrbMol-v2 proposed. It was relaxed in ωB97X-D3(BJ), in PySCF.", "cross_section": "The binary-encounter-Bethe (BEB) model of Kim and Rudd (Phys. Rev. A 50, 3954), a formula with no fitted constant, on the binding and kinetic energies of Hartree–Fock orbitals from PySCF 2.15.1. Those are in def2-TZVP. The level with the largest share (100%) of the orbital that ωB97X-D3(BJ)'s ion lacks is moved to ωB97M-V's vertical ionisation energy, as is any that lies above that, and the others keep Hartree–Fock's energies, which are often too deep. The rates depend strongly on those levels, so they're rougher than the peak. It's the total over all the ions that a collision gives, but leaves out excitation followed by autoionisation. Orbitals of like energies are listed together. Atoms beyond Ne have that basis uncontracted, and SBKJC core potentials, after Huo and Kim (Chem. Phys. Lett. 319, 576). Ionisation from those cores is left out.", "on_G₀W₀'s_levels": "The same sum, on ωB97X-D3(BJ)'s orbitals in that basis, with their binding energies from PySCF's G₀W₀ (density-fitted, by analytic continuation), and with no level moved. Each estimates a band of the photoelectron spectrum, without spin–orbit coupling, though beyond about 20 eV a real band often breaks up into satellites. Levels that DFT puts deeper than 40 eV only keep DFT's energies, and are marked so. A level's make-up is Löwdin's, in the free atoms' orbitals.", "dipole_and_polarisability": "ωB97M-V without its VV10 term, in PySCF, with all electrons in x2c-TZVPPall and diffuse functions. The polarisability is the electronic part alone, from the dipole in small static fields."}, "checks_against_measurements": ["On 1 measured peak cross section of a transition metal's compound, BEB on Hartree–Fock's levels is off by 0.30 Å² (2.0%), but that is too few to judge. BEB on G₀W₀'s levels is off by 9.7%.", "The rates, and the cross sections away from the peak, aren't checked.", "On 23 measured first photoelectron bands of transition metals' compounds (mostly closed shells), G₀W₀ is off by a mean of 0.25 eV (2.6%) and at most 0.7 eV, which passes the limit of 5% that was set beforehand. Their deeper levels aren't checked.", "On 16 measured polarisabilities (of hydrides, halides, three metallocenes and OsO4), ωB97M-V is off by a mean of 0.31 Å³ (3.6%), which passes the limit of 6% that was set beforehand, as do its trends. It had no case like this one, so this counts as unchecked."], "vertical_ionisation_energy_eV": {"ωB97M-V": 9.44, "PBE0-D3(BJ)": 9.39, "r²SCAN-D4": 9.31, "B2GP-PLYP-D3(BJ)": 9.51}, "Hartree–Fock_orbitals_[binding_eV,kinetic_eV,electrons]": [[9.6, 27.6, 4, "moved to the ionisation energy"], [11.6, 39.5, 2], [12.6, 23.5, 2], [12.9, 23.1, 4], [13.4, 22.5, 6], [13.8, 36.7, 2], [14.2, 24.5, 4], [14.3, 25.4, 4], [15.4, 34.5, 2], [16.4, 32.2, 2], [17.3, 39.2, 2], [17.5, 34.1, 2], [19.4, 26.2, 2], [22.6, 39.1, 4], [27.9, 42.4, 4], [29.3, 16.1, 6], [31.6, 39.1, 2], [43.5, 40.4, 6], [70.9, 27.8, 2], [306.2, 435.9, 12]], "BEB_cross_section_Å²": {"10 eV": 0.182, "12 eV": 0.891, "15 eV": 3.21, "20 eV": 8.89, "30 eV": 16.7, "50 eV": 23.2, "70 eV": 24.5, "100 eV": 23.8, "200 eV": 18.8, "500 eV": 11.0, "1000 eV": 6.63}, "its_peak": {"eV": 74, "Å²": 24.6}, "BEB_rate_coefficient_for_Maxwellian_electrons_m³_per_s": {"kT = 2 eV": {"value": 5.6e-16, "with_the_methods'_highest_and_lowest_ionisation_energies": [5.4e-16, 5.9e-16]}, "kT = 3 eV": {"value": 4.7e-15, "with_the_methods'_highest_and_lowest_ionisation_energies": [4.6e-15, 4.8e-15]}, "kT = 5 eV": {"value": 3.1e-14, "with_the_methods'_highest_and_lowest_ionisation_energies": [3.1e-14, 3.2e-14]}, "kT = 10 eV": {"value": 1.7e-13, "with_the_methods'_highest_and_lowest_ionisation_energies": [1.7e-13, 1.7e-13]}}, "on_G₀W₀'s_levels": {"G₀W₀_levels_[binding_eV,kinetic_eV,electrons,make-up]": [[9.6, 29.7, 4, "95% C 2p"], [10.3, 40.4, 2, "63% C 2p"], [11.8, 23.8, 2, "100% Cl 3p"], [12.0, 23.5, 4, "94% Cl 3p"], [12.5, 23.8, 6, "81% Cl 3p"], [12.5, 34.9, 2, "55% C 2p, 23% H 1s"], [12.9, 24.7, 2, "90% C 2p"], [13.1, 25.9, 6, "80% Cl 3p"], [13.9, 35.0, 2, "68% C 2p, 22% H 1s"], [14.8, 33.0, 2, "72% C 2p, 25% H 1s"], [15.3, 39.3, 2, "93% C 2p"], [15.8, 35.2, 2, "45% C 2p, 35% H 1s"], [17.5, 26.7, 2, "61% C 2p, 26% H 1s"], [19.5, 40.3, 2, "54% C 2p, 30% C 2s"], [19.9, 39.2, 2, "51% C 2p, 30% C 2s"], [23.7, 43.2, 4, "60% C 2s, 28% C 2p"], [24.5, 16.1, 6, "89% Cl 3s"], [26.6, 39.7, 2, "72% C 2s"], [38.2, 40.3, 6, "97% Zr 4p"], [62.4, 27.9, 2, "97% Zr 4s", "DFT's"], [280.1, 435.4, 12, "99% C 1s", "DFT's"]], "BEB_cross_section_Å²": {"10 eV": 0.123, "12 eV": 0.968, "15 eV": 4.58, "20 eV": 11.2, "30 eV": 20.2, "50 eV": 27.1, "70 eV": 28.3, "100 eV": 27.2, "200 eV": 21.2, "500 eV": 12.3, "1000 eV": 7.38}, "its_peak": {"eV": 70, "Å²": 28.3}, "BEB_rate_coefficient_for_Maxwellian_electrons_m³_per_s": {"kT = 2 eV": 7.1e-16, "kT = 3 eV": 6e-15, "kT = 5 eV": 4e-14, "kT = 10 eV": 2e-13}, "agreement": "Its first level, at 9.59 eV, is 2% above ωB97M-V's vertical ionisation energy. Its peak is 15% above that on Hartree–Fock's levels, and its rate at kT = 3 eV is 29% above theirs."}, "in_ωB97M-V": {"dipole_moment_D": 2.48, "mean_polarisability_Å³": 23.2}, "atoms_in_ωB97X-D3(BJ)_Å": "Zr 0.000 0.000 0.000; C 2.677 -0.057 1.474; C 4.019 -0.319 1.757; C 4.800 -1.005 0.825; C 4.244 -1.429 -0.386; C 2.902 -1.165 -0.666; C 2.096 -0.474 0.260; H 2.079 0.484 2.220; H 4.456 0.012 2.704; H 5.852 -1.212 1.043; H 4.860 -1.965 -1.112; H 2.481 -1.503 -1.619; Cl -0.588 -0.728 -2.131; Cl -0.197 2.307 0.249; Cl -1.144 -1.136 1.678", "run_times": ["ωB97X-D3(BJ) relaxations of a neutral species, with its vibrations, and its single points in four functionals and with spin–orbit coupling, and its ions at that structure, its Hartree–Fock orbitals and its dipole in small fields, in PySCF (15 atoms): 1,034 s on 16 vCPUs (AMD EPYC).", "ωB97X-D3(BJ) single points of a neutral and its cation, with the neutral's Hartree–Fock orbitals and G0W0 levels, in PySCF (15 atoms): 665 s on 16 vCPUs (AMD EPYC)."]}